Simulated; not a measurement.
{"material": "amorphous SiO₂/largely crystalline HfO₂ with an oxide layer of 75% Dy and 25% Ce", "family": "dipole layers between amorphous silica and largely crystalline hafnia", "design": {"dopant": "Ce", "codopant": "Dy", "share": 75}, "added_cations_1e14_per_cm2": {"Ce": 1.81, "Dy": 5.44}, "method": "Learned potentials made this structure. NEP89 quenched the two films, and PET-MAD relaxed them, and then, with every mass set to 25 u, melted the middle of the stack at 5000 K, held it at 3200 K for 4.5 ps, cooled it to 1400 K in 9 ps and then to 100 K, and relaxed it. r²SCAN in our DFT code at 500 eV (PAW, Γ point, dipole correction) then relaxed it for up to 12 steps, towards 0.12 eV/Å. Atoms tagged 0 stayed where the potentials put them, and those tagged 2 moved as one body. The undoped stacks' and crystalline oxides' values were calculated beforehand in our DFT code, with the same PAW files. A threshold shift is the vacuum step of a blank, which is the same stack with a layer of HfO₂, less this stack's. The learned potential is poor for open 4f shells, so it melted Y in place of Dy, and only the DFT relaxation tells the two apart. There Dy is trivalent, with its 4f electrons held in the core, so their levels are left out of the gap.", "check_against_measurements": "This method missed its check: for six elements, differences between mean shifts were 0.32 V off, where 0.25 was allowed and predicting no change gives 0.44. That supports a large change's direction, and not its size. The other quantities are unchecked. No measured shift was compared for Ce. Measured with Dy alone, in other stacks: about −0.25 V from a 1 nm cap, of which an unknown share reached the interface (Van Elshocht et al., Journal of Vacuum Science and Technology B 27, 209, 2009).", "limits": "There is no silicon channel, gate metal or fixed charge, and the layer was put at the interface by hand. The potentials have no explicit long-range electrostatics. PET-MAD's energies favour large dipoles more than r²SCAN's do, so it probably exaggerates differences between layers. The slab's free faces can set its gap. The melt's height is fixed by an assumed volume for each oxide, which the added thickness mostly repeats.", "note": "This is one small glass. Its step scatters from glass to glass by 0.6 to 1.2 V, depending on the layer, so only the mean of many is a prediction. A state's shares are as our DFT code divides it among the atoms, and another division would give other shares.", "caution": "Some of these results are doubtful; see the notes after them.", "zero_of_the_shifts": "The blank only adds HfO₂ to HfO₂, which should shift nothing, yet its vacuum step lies 0.26 ± 0.05 V from that of the stack with no layer, for an unknown cause. So the zero of these shifts is unsure by about that much, and those from the blank were mostly more negative than the measured ones.", "threshold_shift_of_all_cells_V": {"mean": -0.515, "standard_error": 0.065, "cells": 123, "mean_from_the_stack_with_no_layer": -0.246}, "r2SCAN": {"vacuum_step_hafnia_less_silica_eV": -1.766, "slab_gap_eV": 1.588, "highest_filled_state_shares": {"O": 0.94, "Si": 0.0, "Hf": 0.05, "Ce": 0.0, "Dy": 0.0}, "lowest_empty_state_shares": {"O": 0.03, "Si": 0.0, "Hf": 0.0, "Ce": 0.96, "Dy": 0.0}, "threshold_shift_V": -0.619, "largest_force_left_eV_per_angstrom": 0.097, "dopants": {"Ce": {"effective_coordination_number": 4.42, "oxygen_bond_angstrom": 2.21, "share_of_its_oxygens_on_Si": 0.5, "share_of_its_oxygens_on_Hf": 0.5}, "Dy": {"effective_coordination_number": 5.15, "oxygen_bond_angstrom": 2.245, "share_of_its_oxygens_on_Si": 0.59, "share_of_its_oxygens_on_Hf": 0.41}}, "Si_O_Si_bridges": 39, "oxygens_on_one_Si": 18, "O_O_bonds": 0}, "structure_from_the_learned_potentials": {"cell_angstrom": [10.5, 10.5, 29.0], "elements": "O Si Si Si O O O Si O O O Si Si O Si O Si Si Si O Si O O Si O O O Si Si O O O O O Si O O Si O O Si O O O O Si O O Si O O O O Si O Si O O O Si Si O O Si O O O O O O O O Hf O O Hf O O O O Hf O O Hf Hf O Hf O O O Hf O Hf O O O O O Hf O Hf O O O Hf O O Hf O O Hf Hf O O Hf O O O O Hf Hf O O O O Hf O Hf O O Hf O O O Hf O O O Hf O Hf O O Hf O O O O O Ce O O O O Dy Ce Dy Dy Dy O Dy Dy O O O", "tags": "111000111110010001101110010110011100010110000011001010110000011100100001212122111212211222111112212121112212111121222211221111222212112222221121111111111111111111111", "positions_angstrom": [[5.372, 4.755, 11.778], [3.815, 4.871, 11.176], [6.322, 7.488, 9.127], [1.159, 3.825, 5.917], [6.919, 7.622, 5.932], [6.469, 1.469, 6.154], [9.999, 4.296, 9.884], [8.841, 3.647, 10.845], [9.793, 0.344, 12.819], [7.52, 0.333, 11.052], [5.885, 8.979, 13.003], [8.874, 3.632, 6.242], [10.361, 4.846, 8.418], [3.386, 6.368, 10.765], [3.841, 4.795, 5.721], [1.033, 4.197, 7.504], [7.846, 0.888, 6.831], [7.15, 1.253, 9.782], [4.733, 10.138, 9.79], [4.77, 3.497, 5.322], [6.696, 5.684, 11.752], [0.062, 0.895, 10.394], [3.236, 8.659, 12.997], [8.081, 8.376, 6.816], [1.217, 0.791, 8.153], [8.04, 4.775, 11.693], [1.856, 8.238, 7.334], [9.393, 3.079, 15.592], [0.791, 10.323, 9.409], [8.982, 2.022, 6.536], [10.392, 9.069, 8.786], [0.821, 7.625, 13.422], [5.528, 8.728, 9.782], [9.374, 6.529, 14.747], [2.26, 1.358, 7.051], [3.602, 4.779, 7.32], [3.718, 9.927, 8.544], [0.112, 1.447, 11.926], [2.317, 4.683, 5.128], [7.719, 2.756, 10.055], [9.795, 7.882, 13.962], [7.567, 8.204, 8.376], [1.594, 2.268, 5.902], [10.159, 4.002, 5.291], [4.715, 6.122, 5.399], [6.066, 3.047, 6.205], [4.653, 7.256, 14.787], [5.557, 1.024, 9.535], [0.318, 7.854, 7.81], [0.245, 6.421, 8.583], [1.816, 9.506, 10.324], [8.157, 9.908, 6.275], [7.404, 0.66, 14.273], [4.162, 3.597, 8.262], [9.692, 2.785, 11.892], [6.013, 7.699, 14.094], [7.372, 3.883, 5.68], [3.384, 2.216, 7.863], [7.768, 0.681, 8.417], [3.17, 9.232, 7.168], [5.41, 7.195, 6.409], [3.918, 3.933, 9.814], [6.733, 6.571, 10.39], [4.382, 9.788, 12.85], [5.585, 6.609, 7.924], [2.811, 0.039, 6.274], [4.275, 10.345, 11.334], [9.612, 7.793, 6.689], [8.996, 4.578, 7.565], [4.389, 8.449, 6.477], [5.712, 3.369, 7.777], [7.086, 8.156, 15.24], [4.261, 10.356, 23.443], [1.697, 5.424, 15.75], [5.733, 10.357, 22.058], [3.081, 10.205, 19.728], [2.968, 8.613, 23.815], [8.254, 6.855, 21.864], [7.104, 10.33, 18.201], [7.195, 8.556, 20.256], [0.539, 1.44, 17.948], [8.257, 3.356, 21.865], [2.217, 9.546, 15.521], [4.261, 3.356, 23.446], [6.845, 5.109, 22.35], [4.236, 0.56, 18.337], [0.731, 5.331, 17.471], [5.728, 6.857, 22.056], [0.162, 1.606, 23.866], [0.162, 8.607, 23.868], [6.008, 1.538, 18.471], [9.573, 5.04, 19.548], [8.551, 3.376, 19.812], [7.103, 1.478, 20.244], [1.891, 5.196, 20.272], [3.008, 10.357, 21.857], [5.409, 8.605, 23.871], [4.206, 8.571, 19.629], [9.513, 3.356, 23.446], [9.632, 4.293, 16.692], [1.595, 5.111, 22.344], [2.091, 1.653, 20.116], [4.437, 0.403, 14.003], [1.671, 10.262, 18.254], [1.598, 1.608, 22.343], [0.477, 6.86, 22.053], [1.42, 3.479, 18.211], [6.848, 1.606, 22.351], [7.955, 3.521, 14.973], [9.681, 1.768, 19.445], [7.949, 10.024, 12.745], [8.4, 6.756, 19.654], [5.733, 3.357, 22.059], [7.024, 5.071, 20.226], [1.597, 8.609, 22.342], [0.482, 10.358, 22.052], [0.16, 5.108, 23.869], [5.406, 5.108, 23.872], [1.698, 8.601, 20.203], [2.854, 3.522, 19.679], [9.511, 6.857, 23.446], [8.259, 10.35, 21.865], [9.816, 6.943, 17.741], [9.466, 1.601, 16.38], [4.725, 3.073, 19.03], [8.351, 10.137, 19.736], [3.006, 3.359, 21.862], [9.516, 10.354, 23.445], [8.22, 5.109, 23.819], [8.222, 1.609, 23.82], [0.44, 8.536, 18.474], [2.966, 5.113, 23.815], [5.961, 1.358, 16.425], [0.051, 2.955, 14.52], [6.847, 8.607, 22.349], [3.002, 6.866, 21.86], [0.481, 3.359, 22.053], [2.97, 1.61, 23.814], [4.258, 6.858, 23.444], [5.41, 1.606, 23.872], [3.083, 6.971, 19.737], [1.691, 1.627, 16.235], [8.22, 8.606, 23.822], [5.898, 4.826, 18.409], [2.848, 4.377, 12.372], [9.68, 10.065, 17.923], [4.005, 2.799, 15.066], [7.264, 3.228, 18.276], [8.818, 8.238, 12.715], [7.84, 5.868, 15.979], [7.158, 6.457, 18.078], [6.678, 6.473, 13.198], [9.722, 9.192, 14.993], [4.099, 5.465, 18.962], [2.102, 3.569, 14.198], [5.971, 2.501, 14.632], [1.981, 7.78, 11.468], [3.615, 0.626, 16.134], [2.544, 7.531, 14.942], [1.892, 7.058, 18.043], [0.642, 0.442, 14.66], [7.974, 10.144, 16.201], [1.463, 1.587, 12.81], [6.035, 4.777, 16.401], [9.624, 8.44, 19.935]]}, "structure_after_r2SCAN": {"cell_angstrom": [10.5, 10.5, 29.0], "elements": "O Si Si Si O O O Si O O O Si Si O Si O Si Si Si O Si O O Si O O O Si Si O O O O O Si O O Si O O Si O O O O Si O O Si O O O O Si O Si O O O Si Si O O Si O O O O O O O O Hf O O Hf O O O O Hf O O Hf Hf O Hf O O O Hf O Hf O O O O O Hf O Hf O O O Hf O O Hf O O Hf Hf O O Hf O O O O Hf Hf O O O O Hf O Hf O O Hf O O O Hf O O O Hf O Hf O O Hf O O O O O Ce O O O O Dy Ce Dy Dy Dy O Dy Dy O O O", "tags": "111000111110010001101110010110011100010110000011001010110000011100100001212122111212211222111112212121112212111121222211221111222212112222221121111111111111111111111", "positions_angstrom": [[5.439, 4.601, 11.673], [3.847, 4.715, 11.201], [6.331, 7.466, 9.12], [1.159, 3.825, 5.917], [6.919, 7.622, 5.932], [6.469, 1.469, 6.154], [10.046, 4.238, 9.87], [8.895, 3.571, 10.826], [9.749, 0.159, 12.67], [7.474, 0.233, 10.997], [5.848, 8.698, 12.863], [8.874, 3.632, 6.242], [10.361, 4.846, 8.418], [3.374, 6.205, 10.83], [3.841, 4.795, 5.721], [1.033, 4.197, 7.504], [7.846, 0.888, 6.831], [7.134, 1.221, 9.773], [4.738, 10.113, 9.776], [4.77, 3.497, 5.322], [6.731, 5.561, 11.677], [-0.004, 0.866, 10.314], [3.189, 8.391, 12.81], [8.081, 8.376, 6.816], [1.217, 0.791, 8.153], [8.113, 4.728, 11.641], [1.856, 8.238, 7.334], [9.353, 2.683, 15.419], [0.8, 10.312, 9.388], [8.982, 2.022, 6.536], [10.392, 9.069, 8.786], [0.786, 7.339, 13.192], [5.524, 8.696, 9.767], [9.341, 6.212, 14.494], [2.26, 1.358, 7.051], [3.602, 4.779, 7.32], [3.718, 9.927, 8.544], [0.085, 1.319, 11.864], [2.317, 4.683, 5.128], [7.734, 2.699, 10.082], [9.75, 7.564, 13.704], [7.567, 8.204, 8.376], [1.594, 2.268, 5.902], [10.159, 4.002, 5.291], [4.715, 6.122, 5.399], [6.066, 3.047, 6.205], [4.613, 7.042, 14.686], [5.539, 1.017, 9.544], [0.318, 7.854, 7.81], [0.245, 6.421, 8.583], [1.822, 9.5, 10.311], [8.157, 9.908, 6.275], [7.346, 0.329, 14.08], [4.162, 3.597, 8.262], [9.734, 2.702, 11.877], [5.976, 7.478, 14.006], [7.372, 3.883, 5.68], [3.384, 2.216, 7.863], [7.768, 0.681, 8.417], [3.17, 9.232, 7.168], [5.41, 7.195, 6.409], [3.887, 3.841, 9.813], [6.734, 6.536, 10.38], [4.347, 9.505, 12.739], [5.585, 6.609, 7.924], [2.811, 0.039, 6.274], [4.282, 10.264, 11.32], [9.612, 7.793, 6.689], [8.996, 4.578, 7.565], [4.389, 8.449, 6.477], [5.712, 3.369, 7.777], [7.061, 7.893, 15.137], [4.296, 9.883, 23.165], [1.641, 4.998, 15.561], [5.768, 9.884, 21.78], [3.113, 9.714, 19.48], [3.003, 8.14, 23.537], [8.288, 6.382, 21.586], [7.116, 9.886, 17.983], [7.224, 8.079, 19.969], [0.579, 0.989, 17.767], [8.292, 2.883, 21.587], [2.14, 9.097, 15.336], [4.296, 2.883, 23.168], [6.88, 4.636, 22.072], [4.274, 0.124, 18.16], [0.673, 4.902, 17.294], [5.763, 6.384, 21.778], [0.197, 1.133, 23.588], [0.196, 8.134, 23.59], [6.031, 1.098, 18.241], [9.604, 4.586, 19.253], [8.554, 2.94, 19.534], [7.128, 1.041, 19.989], [1.908, 4.731, 19.989], [3.043, 9.884, 21.579], [5.444, 8.132, 23.593], [4.217, 8.084, 19.333], [9.548, 2.883, 23.168], [9.553, 3.946, 16.464], [1.63, 4.638, 22.066], [2.072, 1.189, 19.823], [4.39, 0.055, 13.946], [1.733, 9.801, 17.99], [1.633, 1.135, 22.065], [0.512, 6.386, 21.775], [1.391, 3.032, 17.966], [6.883, 1.133, 22.073], [7.924, 3.101, 14.754], [9.684, 1.322, 19.232], [7.962, 9.757, 12.563], [8.414, 6.328, 19.36], [5.768, 2.884, 21.781], [7.044, 4.617, 19.941], [1.632, 8.136, 22.064], [0.517, 9.885, 21.774], [0.194, 4.635, 23.591], [5.441, 4.635, 23.594], [1.72, 8.132, 19.938], [2.863, 3.059, 19.4], [9.546, 6.384, 23.168], [8.294, 9.877, 21.587], [9.796, 6.533, 17.534], [9.432, 1.228, 16.224], [4.744, 2.639, 18.776], [8.388, 9.691, 19.476], [3.041, 2.886, 21.584], [9.551, 9.881, 23.167], [8.254, 4.636, 23.541], [8.257, 1.136, 23.542], [0.457, 8.104, 18.218], [3.001, 4.64, 23.537], [5.979, 0.903, 16.219], [0.048, 2.556, 14.396], [6.881, 8.134, 22.071], [3.036, 6.393, 21.582], [0.515, 2.886, 21.775], [3.004, 1.136, 23.536], [4.293, 6.385, 23.166], [5.444, 1.133, 23.594], [3.087, 6.498, 19.449], [1.685, 1.198, 16.049], [8.254, 8.133, 23.544], [5.901, 4.376, 18.127], [2.977, 4.13, 12.428], [9.716, 9.656, 17.693], [3.972, 2.381, 15.054], [7.272, 2.786, 17.992], [8.799, 7.94, 12.443], [7.778, 5.465, 15.66], [7.173, 5.981, 17.778], [6.677, 6.231, 13.184], [9.657, 8.883, 14.708], [4.089, 5.007, 18.637], [2.106, 3.206, 14.157], [5.899, 2.109, 14.475], [1.891, 7.633, 11.273], [3.572, 0.145, 16.011], [2.488, 7.111, 14.72], [1.88, 6.613, 17.78], [0.66, 0.064, 14.456], [7.972, 9.828, 15.992], [1.474, 1.322, 12.697], [5.99, 4.348, 16.107], [9.657, 8.006, 19.691]]}, "notes_on_the_results": {"known_limit": "Where our DFT code holds a lanthanide's 4f shell in the core, it uses pslibrary's PAW files with an added f projector. That projector was set by agreement with VASP, so a repeat in VASP isn't wholly independent. "}, "run_times": ["melt and quench of 2 cells with the learned potential PET-MAD, 64 runs (165 atoms): 2,135 to 6,013 s each on 4 vCPUs (AMD EPYC, Intel Xeon).", "r²SCAN relaxation in our DFT code, 128 runs (165 atoms): 300 to 4,334 s each on 16 vCPUs (AMD EPYC, Intel Xeon).", "HSE06 single point in our DFT code, 4 runs (165 atoms): 596 to 1,143 s each on 16 vCPUs (AMD EPYC, Intel Xeon)."]}